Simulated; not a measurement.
{"formula": "Ru2PdPt3", "space_group": "P4/mmm", "property": "magnetic moments under pressure", "method": {"name": "r²SCAN, from cells of slightly less and more volume with the shape and atoms relaxed, at 0 K", "program": "dft", "known_error": "In our tests of r²SCAN on three strongly magnetic metals, the net moment's fall with pressure was within 12% of the measured one in two of them, but three times too small in YFe₂, and in 29 crystals whose d ln m/d ln V was 1 or more, another meta-GGA found no magnetic order in half, and typically differed by a factor of two in the rest."}, "notes": ["The values leave out spin–orbit coupling."], "caution": "Some of these results are doubtful; see the notes after them.", "structure": {"cell": {"a": 2.733, "c": 11.755}, "sites": [["Ru", "2g", 0, 0, 0.3337], ["Pd", "1a", 0, 0, 0], ["Pt", "1d", 0.5, 0.5, 0.5], ["Pt", "2h", 0.5, 0.5, 0.1747]], "relaxed_in": "r²SCAN", "starting_structure": "a calculated one from the Alexandria database"}, "values": {"log_moment_slope_with_log_volume": 11.5, "hydrostatic_bulk_modulus_GPa": 252}, "ground_state": {"method": "r²SCAN", "program": "dft", "energy_above_hull_meV_per_atom": 51, "magnetic_order": "ferromagnetic"}, "notes_on_the_results": {"notes": ["With 2% less and more volume (steps of 0.02 in ln V), and the shape and atoms relaxed, in the same magnetic order, the pressure changes by +5.36 and −4.74 GPa, which is a bulk modulus of 252 GPa. Each 1% of volume changes a by 0.31% and c by 0.39%.", "The integral of the spin density's size, which is 0.30 μB per atom, changes by −24.12% when squeezed and by +21.92% when stretched, so d ln m/d ln V is 11.51. The net moment changes by −0.401 and +0.362 μB per formula unit.", "Its elastic constants didn't settle whether the structure is mechanically stable, and these results are for it with its symmetry kept.", "The remaining notes are on the crystal's structure and ground state.", "DFT often gives a metal weak moments that the real one lacks, so this one's may not be real.", "The ground state leaves out spin–orbit coupling, which is strong on Ru, and can change or remove the moments, and with them the order and any gap."]}, "run_times": {"this_property": ["r²SCAN relaxation in a fixed cell, 6 runs (6 atoms, 972 k-points, spin-polarised): from 10 s (1 step) to 30 s (4 steps) on 16 vCPUs, summing to 2.2 min."]}}